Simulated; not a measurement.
{"formula": "Cs3LiTi7O16", "space_group": "P1", "property": "point defect", "of": {"defect": "Ti on Li's site"}, "method": {"name": "HSE06 supercell at one k-point, with the atoms held where r²SCAN left them after a search in PBEsol, and corrected for its size", "program": "VASP 6.6.1, with our DFT code for the band gap and the permittivities, and pydefect 0.10.1 for the correction"}, "notes": ["Charges from +3 to +1 were calculated, in a supercell of 81 atoms whose images lie 10.3 Å apart. There, at one mean-value k-point, away from Γ, VASP relaxed ten defect structures with PBEsol, and then, with r²SCAN, the best at each charge that the defect held. A relaxation stops, often at its first step in the second functional, once it is predicted to gain under 4 meV more in the first or 8 meV in the second, and that gain is counted. One that runs out of steps may have up to 50 meV left. The size correction (after Kumagai and Oba) uses a static permittivity of 9 to 55 by axis.", "Where Ti has a partly filled d or f shell, its levels are less sure, since its structures and spins come from semilocal functionals, and a hybrid too can misplace such a shell.", "Each charge's spin was chosen at a k-point that splits degenerate levels, and in PBEsol unless another came close there, so a higher one may be the true one. Only the nearest neighbours are listed, so longer bonds may be left out.", "In such a compound of Ti, HSE06's gap may be too wide as well as too narrow, and the levels' depths err with it.", "The remaining notes are on the crystal's structure and ground state.", "In a wide-gap oxide of Ti, V, Nb, Ta, Mo or W, the gap in r²SCAN is typically 0 to 15% below the measured edge of absorption, by our tests."], "caution": "Some of these results are doubtful; see the notes after them.", "structure": {"cell": {"a": 7.06, "b": 7.089, "c": 8.819, "alpha": 103.73, "beta": 89.93, "gamma": 114.7}, "sites": [["Cs", "1a", 0, 0, 0], ["Cs", "1a", 0.311, 0.6888, 1.0077], ["Cs", "1a", 0.6946, 0.318, 1.0157], ["Li", "1a", 0.0445, 0.6405, 0.3747], ["Ti", "1a", -0.0431, 0.3567, 0.6179], ["Ti", "1a", 0.2035, 0.0981, 0.6194], ["Ti", "1a", 0.285, 0.3971, 0.3735], ["Ti", "1a", 0.449, 0.8498, 0.6183], ["Ti", "1a", 0.5464, 0.145, 0.3906], ["Ti", "1a", 0.7107, 0.6037, 0.6191], ["Ti", "1a", 0.803, 0.8811, 0.3741], ["O", "1a", 0.0545, 0.1639, 0.4429], ["O", "1a", 0.1521, 0.4391, 0.2325], ["O", "1a", 0.0967, 0.272, 0.752], ["O", "1a", 0.2063, 0.5736, 0.5653], ["O", "1a", 0.3134, 0.9241, 0.4522], ["O", "1a", 0.3347, 1.0096, 0.7559], ["O", "1a", 0.3989, 0.2137, 0.2563], ["O", "1a", 0.4502, 0.3349, 0.5756], ["O", "1a", 0.5532, 0.6628, 0.4389], ["O", "1a", 0.6023, 0.7772, 0.7509], ["O", "1a", 0.6567, 0.9834, 0.2566], ["O", "1a", 0.6967, 0.0887, 0.5751], ["O", "1a", 0.7976, 0.4111, 0.4523], ["O", "1a", 0.8911, 0.7357, 0.233], ["O", "1a", 0.8667, 0.5418, 0.7556], ["O", "1a", 0.9388, 0.8413, 0.565]], "relaxed_in": "r²SCAN", "starting_structure": "a guess, made by putting other elements into another crystal's structure, and relaxing or resizing it with learned potentials"}, "values": {"host_band_gap_eV": 4.56, "stable_charges": null, "transition_levels": [{"charges": "+3/+2", "above_valence_band_eV": 3.63, "below_conduction_band_eV": 0.93}, {"charges": "+2/+1", "above_valence_band_eV": null, "below_conduction_band_eV": null}, {"charges": "+1/0", "above_valence_band_eV": null, "below_conduction_band_eV": null}]}, "ground_state": {"method": "r²SCAN", "program": "our DFT code", "energy_above_hull_meV_per_atom": 0, "magnetic_order": "none"}, "notes_on_the_results": {"notes": ["VASP then ran HSE06 on two of the defect's structures and on the perfect cell, with the atoms held. Those are the states that were stable in r²SCAN or might become so, with any other spin that lay lowest in PBEsol but that neither of the two could hold, and the hybrid hasn't tested any other charge. The valence-band top is the perfect cell's highest level, moved by r²SCAN's step from its k-point to the true top, and the gap of 4.6 eV is HSE06's by our DFT code.", "As the Fermi level rises through the gap, the defect's charge seems to go from +3 to +2, then +1, then 0. (+3/+2) lies 3.63 eV above the valence-band top and 0.93 eV below the conduction-band bottom. (+2/+1) isn't settled: at a charge of +1, a further electron may well be held like the one before it, but this method can't show by how much. (+1/0) isn't settled: at a charge of +1, a further electron may well be held like the one before it, but this method can't show by how much. It isn't known whether the defect can turn negative.", "Counting from the valence-band top, the study from r²SCAN's energies, in the same gap, has (+3/+2) at 3.64 eV; (+2/+1) not settled; (+1/0) not settled. That study's energy at a charge of +2 isn't plain r²SCAN's, whose self-interaction tends to spread a carrier. The trapped electron's energy is taken from its orbital, as calculated in the same structure without that carrier. Not all of that study's levels are settled.", "At a charge of +3, it has 6 O at 1.87 to 2.12 Å, where Li had 6 O at 2.05 to 2.28 Å. At a charge of +2, with one unpaired electron and 84% of the atoms' spin on one Ti, it has 6 O at 1.90 to 2.13 Å, where Li had 6 O at 2.05 to 2.28 Å.", "With self-interaction taken out, the study in r²SCAN traps an electron 0.92 eV from the conduction-band bottom, at a charge of +2. Methods can differ by half an eV or more on such a carrier, even on one structure.", "The remaining notes are on the crystal's structure and ground state.", "The crystal's relaxation moved far from the starting structure."], "on_the_method": {"known_error": "This sort of defect wasn't checked systematically, but donors' levels deeper than 0.1 eV were 0.3 eV from measured ones on average, and anion vacancies' 0.5 eV."}}, "run_times": {"this_property": ["Our DFT code, r²SCAN single point (27 atoms, 24 k-points): 28 s on 4 vCPUs (Intel Xeon).", "Our DFT code, HSE06 single point with band energies (27 atoms, 18 k-points, bands at 4 k-points): 3.1 min on 16 vCPUs (Intel Xeon).", "Our DFT code, r²SCAN single point with band energies (27 atoms, 48 k-points, bands at 4 k-points): 10 s on 16 vCPUs (AMD EPYC).", "Our DFT code, r²SCAN DFPT Γ-point phonons, permittivity and Born charges with their ground state (27 atoms, 24 k-points, further k-points of its own for the field's response): 76 s on 16 vCPUs (AMD EPYC).", "pydefect, finite-size charge corrections, 22 runs: 2 to 9 s each on 4 vCPUs (AMD EPYC), summing to 95 s.", "Its runs, timed or not, include those on the perfect crystal, and the semilocal search for the defect's structures."]}}